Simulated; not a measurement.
{"formula": "HgCd3Te4", "space_group": "P-4m2", "property": "point defect", "of": {"defect": "interstitial Cd"}, "method": {"name": "HSE06 supercell at one k-point, with the atoms held where r²SCAN+rVV10 left them after a search in PBEsol, and corrected for its size", "program": "VASP 6.6.1, with our DFT code for the band gap and the permittivities, and pydefect 0.10.1 for the correction", "known_error": "This sort of defect wasn't checked systematically, but donors' levels deeper than 0.1 eV were 0.3 eV from measured ones on average, and anion vacancies' 0.5 eV."}, "notes": ["Charges from +2 to −2 were calculated, in a supercell of 48 atoms whose images lie 10.3 Å apart. There, at one mean-value k-point, away from Γ, VASP relaxed 13 defect structures with PBEsol, and then, with r²SCAN+rVV10, the best at each charge that the defect held. A relaxation stops, often at its first step in the second functional, once it is predicted to gain under 4 meV more in the first or 8 meV in the second, and that gain is counted. One that runs out of steps may have up to 50 meV left. The size correction (after Kumagai and Oba) uses a static permittivity of 12.3 to 13.4 by axis.", "Only its likeliest places were calculated, so a lower one may have been missed. Only the nearest neighbours are listed, so longer bonds may be left out.", "A shallow level's depth isn't the hybrid's own, since the model takes its mass and permittivity from the study in r²SCAN.", "The remaining notes are on the crystal's structure and ground state.", "The ground state's two gaps alone don't show whether spin–orbit coupling has inverted the bands.", "Without spin–orbit coupling, a narrow gap in r²SCAN+rVV10 of a compound of Sb, Te, Hg or Tl can be too wide as well as too narrow.", "With spin–orbit coupling a gap in r²SCAN+rVV10 is usually too narrow, unless the bands are inverted, so it needn't be nearer the real one than the gap without."], "structure": {"cell": {"a": 4.611, "c": 13.03}, "sites": [["Hg", "1a", 0, 0, 0], ["Cd", "1d", 0, 0, 0.5], ["Cd", "2f", 0.5, 0.5, 0.2501], ["Te", "2g", 0, 0.5, 0.1256], ["Te", "2g", 0, 0.5, 0.625]], "relaxed_in": "r²SCAN+rVV10", "starting_structure": "a calculated one from the Alexandria database"}, "values": {"host_band_gap_eV": 1.11, "stable_charges": [2, 1, 0], "transition_levels": [{"charges": "+2/+1", "above_valence_band_eV": 1.09, "below_conduction_band_eV": 0.03, "kind": "shallow donor"}, {"charges": "+1/0", "above_valence_band_eV": 1.11, "below_conduction_band_eV": 0.0, "kind": "shallow donor"}]}, "ground_state": {"method": "r²SCAN+rVV10", "program": "our DFT code", "energy_above_hull_meV_per_atom": 3, "magnetic_order": "none"}, "notes_on_the_results": {"notes": ["VASP then ran HSE06 on three of the defect's structures and on the perfect cell, with the atoms held. Those are the states that were stable in r²SCAN or might become so, and the hybrid hasn't tested any other charge. The valence-band top is the perfect cell's highest level, moved by r²SCAN's step from its k-point to the true top, and the gap of 1.1 eV is HSE06's by our DFT code. These values leave out spin–orbit coupling, which narrows the ground state's gap by 0.25 eV.", "As the Fermi level rises through the gap, the defect's charge goes from +2 to +1, then 0. (+2/+1) is shallow: no deeper state of its electron was found, and a hydrogen-like model with a calculated band mass of 0.086 free-electron masses binds it by roughly 0.028 eV. (+1/0) is shallow: no deeper state of its electron was found, and a hydrogen-like model with a calculated band mass of 0.086 free-electron masses binds it by under 0.01 eV. No negative state was found to be stable in the gap.", "Counting from the valence-band top, the study from r²SCAN+rVV10's energies, in the same gap, has (+2/+1) shallow, about 0.028 eV from the conduction-band bottom by a hydrogen-like model; (+1/0) shallow, under 0.01 eV from the conduction-band bottom by a hydrogen-like model.", "At a charge of +2, it has 4 Te at 2.83 to 2.92 Å, 1 Hg at 3.26 Å and 4 Cd at 3.33 to 3.37 Å."]}, "run_times": {"this_property": ["Our DFT code, r²SCAN single point, 2 runs (8 atoms): 8 s (32 k-points) and 12 s (128 k-points) on 4 vCPUs (AMD EPYC).", "Our DFT code, r²SCAN single point with band energies, 3 runs (8 atoms): from 11 s (100 k-points, bands at 3 k-points) to 29 s (100 k-points, bands at 63 k-points) on 4 vCPUs (AMD EPYC), summing to 52 s.", "Our DFT code, HSE06 single point (8 atoms, 50 k-points): 45 s on 16 vCPUs (AMD EPYC).", "Our DFT code, r²SCAN DFPT Γ-point phonons, permittivity and Born charges with their ground state (8 atoms, 128 k-points, further k-points of its own for the field's response): 83 s on 16 vCPUs (AMD EPYC).", "pydefect, finite-size charge corrections, 17 runs: 2 to 4 s each on 4 vCPUs, summing to 37 s.", "Its runs, timed or not, include those on the perfect crystal, and the semilocal search for the defect's structures."]}}